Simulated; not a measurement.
{"formula": "AgAlSbS4", "space_group": "Imma", "property": "band gap", "method": {"name": "HSE06, without phonons or spin–orbit coupling, but for the values that name the coupling", "program": "dft", "known_error": "In our tests HSE06 closed several narrow gaps, of up to 0.3 eV, and an optical one of 0.75 eV. A zero can also be false where the real crystal has a lower symmetry."}, "notes": ["The calculation keeps the crystal's symmetry, so it could miss a gap that needs orbitals or charges to order, or atoms to pair."], "values": {"band_gap_eV": 0.0, "band_gap_with_spin_orbit_eV": 0.0}, "structure": {"cell": {"a": 7.294, "b": 7.637, "c": 10.599}, "sites": [["Ag", "4e", 0, 0.25, 0.647], ["Al", "4c", 0.25, 0.25, 0.25], ["Sb", "4a", 0, 0, 0], ["S", "8h", 0, 0.0366, 0.2467], ["S", "8i", 0.2498, 0.25, 0.4795]], "relaxed_in": "r²SCAN", "starting_structure": "a calculated one from the Alexandria database"}, "ground_state": {"method": "r²SCAN", "program": "dft", "energy_above_hull_meV_per_atom": 68, "band_gap_eV": 0.0, "band_gap_with_spin_orbit_eV": 0.0, "magnetic_order": "none"}, "notes_on_the_results": {"notes": ["When HSE06 is made self-consistent with spin–orbit coupling, there is still no gap."]}, "run_times": {"this_property": ["HSE06 single point with band energies (14 atoms, 4×4×4 k-mesh, bands at 3 k-points): 2.4 min on 16 vCPUs (AMD EPYC).", "HSE06 single point (14 atoms, 4×4×4 k-mesh): 68 s on 16 vCPUs (AMD EPYC).", "r²SCAN+SOC single point with band energies (14 atoms, 5×5×5 k-mesh, with a search for the band edges over many further k-points): 18 s on 16 vCPUs (AMD EPYC).", "HSE06+SOC single point with band energies (14 atoms, 4×4×4 k-mesh, bands at 2 k-points): 12 min on 32 vCPUs (AMD EPYC).", "Together these used 7.4 vCPU-hours."]}}